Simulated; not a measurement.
{"formula": "Sn2SeS3", "space_group": "Pmn2_1", "property": "refractive index and optical absorption", "method": {"name": "r²SCAN+rVV10 by independent particles, moved to HSE06's gap, without excitons, local fields, phonons or spin–orbit coupling", "program": "dft", "known_error": "In our tests on 54 crystals with direct gaps over 1.2 eV, it missed the refractive index measured below the gap by 3% on average, while Abbe numbers were about a quarter too high, and absorption near the edge was often only half the measured."}, "notes": ["Local fields would lower the index and the absorption most for light polarised perpendicular to its layers. In our tests on four layered semiconductors, that index less the one within the layers was 0.2 to 0.6 too high, so a large birefringence may be half the real one, and a small one many times too small or of the wrong sign.", "The onsets share the error of HSE06's gap. In our tests on 150 semiconductors to which it gave 1 to 4 eV, HSE06 missed the measured gap by 0.3 eV on average, and was up to about 1 eV too narrow in ionic ones.", "The remaining notes are on the crystal's structure and ground state.", "The gap in r²SCAN+rVV10 is typically 20 to 30% too narrow, by our tests."], "caution": "Some of these results are doubtful; see the notes after them.", "values": {"refractive_index_at_long_wavelengths": 2.73, "electronic_permittivity": 7.46, "refractive_index_at_589_nm": 3.02, "refractive_index_at_589_nm_by_polarisation": {"along a": 3.08, "along b": 3.04, "along c": 2.95}, "birefringence_at_long_wavelengths": 0.122, "birefringence_at_589_nm": 0.133, "abbe_number": null, "onset_of_direct_absorption_at_1_per_μm_eV": 2.25, "onset_above_band_gap_eV": 0.63, "onset_of_direct_absorption_at_10_per_μm_eV": 2.8, "direct_absorption_at_589_nm_per_μm": 0.4, "efficiency_of_an_ideal_solar_cell_0.5_μm_thick_by_direct_absorption_percent": 13.0}, "structure": {"cell": {"a": 3.703, "b": 6.406, "c": 12.147}, "sites": [["Sn", "2a", 0, 0.0821, 0], ["Sn", "2a", 0, 0.4149, 0.4991], ["Se", "2a", 0, 0.4177, 0.1318], ["S", "2a", 0, 0.0842, 0.6188], ["S", "2a", 0, 0.7508, 0.8792], ["S", "2a", 0, 0.7502, 0.3798]], "relaxed_in": "r²SCAN+rVV10", "starting_structure": "a calculated one from the Open Quantum Materials Database"}, "ground_state": {"method": "r²SCAN+rVV10", "program": "dft", "energy_above_hull_meV_per_atom": 7, "magnetic_order": "none"}, "notes_on_the_results": {"notes": ["Every transition is moved up by 0.45 eV, which makes the least direct gap 1.69 eV, as in HSE06. The band gap in HSE06 is 1.62 eV, and without phonons nothing is absorbed between the two.", "The transition across r²SCAN+rVV10's least direct gap, at Γ, is forbidden or nearly so: its Kane energy 2|p|²/m is under 0.01 eV. The first transition at that point whose mean Kane energy is 1 eV or more lies 0.93 eV higher.", "Direct absorption that is under 1 per μm, but can still matter in a thick piece, begins at the least direct gap of 1.69 eV.", "Some polarisation reaches 1 per μm at 2.13 eV, and at 2.37 eV all of them do, a spread of 0.24 eV. By axis, it is first reached at 2.13 eV along a, 2.32 eV along b and 2.37 eV along c.", "Up to 9 eV, the mean ε₂, smoothed by 0.1 eV, has peaks of 4.6 at 3.6 eV, 13 at 4.8 eV and 13 at 6.4 eV.", "Light of 589 nm lies above the direct gap, so the index there is the real part of a complex one, which we haven't tested and which can change fast with the wavelength. The mean index rises by 0.3012 from 656 to 486 nm, for an Abbe number of 6.7, which doesn't count, since the crystal absorbs at or near those wavelengths.", "Sunlight (AM1.5G) offers 24.7 mA/cm² above the band gap of 1.62 eV, of which a film 500 nm thick on a mirror, with no reflection at its front, absorbs 10.8 by direct transitions. With only the radiative loss of a perfect absorber with that gap, a film's efficiency would be 13.0%."]}, "run_times": {"this_property": ["HSE06 single point with band energies (12 atoms, 64 k-points, bands at 2 k-points): 39 s on 16 vCPUs (AMD EPYC).", "r²SCAN+rVV10 single point with independent-particle optics (12 atoms, 64 k-points, 116 bands, k·p interpolation between the k-points): 63 s on 4 vCPUs (AMD EPYC).", "r²SCAN+rVV10 single point with independent-particle optics (12 atoms, 64 k-points, 1 k-point for the optics, 19 empty bands): 37 s on 4 vCPUs (AMD EPYC).", "Together these used 17 vCPU-minutes."]}}